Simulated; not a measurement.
{"formula": "CdZnSe2", "space_group": "P-4m2", "property": "Seebeck coefficient against doping and temperature", "of": {"carriers": "electrons"}, "method": {"name": "Boltzmann equation at a constant relaxation time, on r²SCAN's bands with spin–orbit coupling and without rVV10", "program": "The DFT code and BoltzTraP2 26.3.1"}, "notes": ["BoltzTraP2 interpolated the bands from 126 k-points that symmetry leaves distinct, and misses further points near the edges by about 1 meV.", "Each mass is that of one parabolic band with as many electrons and the same conductivity or Seebeck coefficient.", "The values without an axis are for grains of all orientations side by side.", "While one sign of carrier conducts, the coefficient depends on how the relaxation time changes with energy, and not on its length. The second set of values has scattering in proportion to the density of states, which in doped crystals missed measurements by more, nearly always falling short, and sometimes had the wrong sign.", "The highest power factor is sought among the dopings of 10¹⁷ to 10²¹ per cm³ that give the coefficient the carriers' own sign, and leave the Fermi level within 0.5 eV of the gap.", "Doping only moves the Fermi level in the static crystal's bands, which is crude at 10²¹ per cm³. Phonon drag and polarons are left out, and whether the crystal can be so doped or so heated isn't calculated.", "The remaining notes are on the crystal's structure and ground state.", "The gap in r²SCAN+rVV10 is typically 20 to 30% too narrow, by our tests."], "caution": "Some of these results are doubtful; see the notes after them.", "structure": {"cell": {"a": 4.125, "c": 5.939}, "sites": [["Cd", "1a", 0, 0, 0], ["Zn", "1c", 0.5, 0.5, 0.5], ["Se", "2g", 0, 0.5, 0.2739]], "relaxed_in": "r²SCAN+rVV10", "starting_structure": "a calculated one from the Materials Project"}, "values": {"net_doping_per_cm3": [1e+18, 1e+19, 1e+20, 1e+21], "seebeck_coefficient_microvolt_per_K": {"300 K": [-219, -75, null, null], "600 K": [-309, -136, -42, null], "900 K": [-366, -182, -63, null]}, "seebeck_coefficient_with_scattering_by_density_of_states_microvolt_per_K": {"300 K": [-170, -41, null, null], "600 K": [-252, -86, -9, null], "900 K": [-304, -124, -17, null]}, "seebeck_coefficient_by_axis_microvolt_per_K": {"a": {"300 K": [-219, -74, null, null], "600 K": [-309, -135, -42, null], "900 K": [-365, -182, -62, null]}, "c": {"300 K": [-220, -75, null, null], "600 K": [-310, -136, -43, null], "900 K": [-367, -184, -64, null]}}, "conductivity_over_relaxation_time_1e18_per_ohm_m_s": {"300 K": [0.23, 2.1, null, null], "600 K": [0.21, 2.0, 14, null], "900 K": [0.2, 1.8, 13, null]}, "conductivity_over_relaxation_time_by_axis_1e18_per_ohm_m_s": {"a": {"300 K": [0.24, 2.1, null, null], "600 K": [0.22, 2.0, 14, null], "900 K": [0.2, 1.9, 14, null]}, "c": {"300 K": [0.22, 2.0, null, null], "600 K": [0.2, 1.9, 13, null], "900 K": [0.19, 1.8, 13, null]}}, "undoped_seebeck_coefficient_microvolt_per_K": {"900 K": -514}, "undoped_seebeck_coefficient_with_scattering_by_density_of_states_microvolt_per_K": {"900 K": -691}, "undoped_seebeck_coefficient_by_axis_microvolt_per_K": {"a": {"900 K": -510}, "c": {"900 K": -522}}, "undoped_conductivity_over_relaxation_time_1e18_per_ohm_m_s": {"900 K": 0.0022}, "undoped_conductivity_over_relaxation_time_by_axis_1e18_per_ohm_m_s": {"a": {"900 K": 0.0023}, "c": {"900 K": 0.0021}}, "undoped_carriers_of_each_sign_per_cm3": {"900 K": 9600000000000000.0}, "fermi_level_above_the_conduction_band_bottom_eV": {"300 K": [0.01, 0.13, null, null], "600 K": [-0.05, 0.11, 0.5, null], "900 K": [-0.13, 0.08, 0.48, null]}, "conductivity_mass_in_electron_masses": {"300 K": [0.12, 0.14, null, null], "600 K": [0.13, 0.14, 0.21, null], "900 K": [0.14, 0.15, 0.21, null]}, "seebeck_mass_in_electron_masses": {"300 K": [0.11, 0.12, null, null], "600 K": [0.12, 0.12, 0.15, null], "900 K": [0.12, 0.13, 0.15, null]}, "highest_power_factor_over_relaxation_time_1e10_W_per_m_K2_s": {"300 K": 1.3, "600 K": 3.6, "900 K": 6.5}, "doping_at_that_power_factor_per_cm3": {"300 K": 3e+18, "600 K": 1e+19, "900 K": 2e+19}, "seebeck_coefficient_at_that_power_factor_microvolt_per_K": {"300 K": -136, "600 K": -136, "900 K": -134}, "gap_of_these_bands_eV": 1.23}, "ground_state": {"method": "r²SCAN+rVV10", "program": "dft", "energy_above_hull_meV_per_atom": 14, "magnetic_order": "none"}, "notes_on_the_results": {"notes": ["The bands have a gap of 1.23 eV, against a gap of 1.35 eV without spin–orbit coupling.", "Within 0.3 eV of their bottom, the conduction bands have minima at Γ (one valley).", "The undoped values hang on the gap, and the coefficient above all on the assumption that electrons and holes have the same relaxation time. At 900 K they hold only for a perfect crystal, since a real one's defects can outnumber so few carriers. At 300 and 600 K the gap is too wide for the sums to give them.", "A null Seebeck coefficient at one doping is where the Fermi level would lie over 0.5 eV beyond the gap, which wasn't calculated.", "The remaining notes are on the crystal's structure and ground state.", "Another structure of this formula, one built by analogy in space group I-42d, lies 10 meV per atom below the crystal."], "on_the_method": {"known_error": "In our only tests with gaps over 1 eV in r²SCAN, on three oxides and TiCoSb, whose gaps reach 2.2 eV, it fell short of all 14 measured coefficients, typically by a third."}}, "run_times": {"this_property": ["r²SCAN single point, 2 runs (4 atoms): 8 s (96 k-points) and 8 s (392 k-points) on 4 vCPUs (AMD EPYC).", "r²SCAN single point with band energies, 2 runs (4 atoms, 96 k-points): 6 s (bands at 3 k-points) and 9 s (bands at 78 k-points) on 4 vCPUs (AMD EPYC).", "r²SCAN+SOC single point with band energies, 4 runs (4 atoms, 96 k-points): from 10 s (bands at 16 k-points) to 20 s (bands at 50 k-points) on 4 vCPUs (AMD EPYC), summing to 60 s.", "BoltzTraP2, band interpolation and Boltzmann transport (4 atoms, 8 bands, 126 irreducible k-points): 16 s on 4 vCPUs (AMD EPYC).", "BoltzTraP2, band interpolation and search for valleys (4 atoms, 8 bands, 126 irreducible k-points): 17 s on 4 vCPUs (AMD EPYC).", "Together these used 8.3 vCPU-minutes."]}}